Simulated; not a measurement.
{"formula": "Sc5Ag4In", "space_group": "P4/mmm", "property": "surface energy and work function", "of": {"face": "(1 0 0)", "terminations": ["5 Sc, with Ag4In at 1.71 Å beneath it as cut", "Ag4In, with 5 Sc at 1.71 Å beneath it as cut"]}, "method": {"name": "r²SCAN on a slab", "program": "dft", "known_error": "In our r²SCAN tests, work functions were 0.2 eV too low on average and up to 0.7 (37 faces of 16 crystals), and five elements' mean surface energies within 21% of measurement; compounds' are untested."}, "notes": ["The surface stress is rough: in our test on one face of a metal, it went from 0.8 to 1.9 N/m with the mesh and the thickness.", "The slab's two sides differ, so its energy and stress are their means, and any pair of numbers is in the order of the terminations.", "The slab is bare and stoichiometric. A learned potential (PET-OMat) chose its cut and starting positions, from which r²SCAN relaxed it, with its middle held. A reconstruction may have been missed, and no other thickness was tried."], "values": {"mean_surface_energy_J_per_m2": 1.44, "work_function_eV": [3.36, 4.15], "mean_tensile_surface_stress_averaged_over_directions_N_per_m": 1.1, "outer_atoms_move_out_from_slab_middle_A": [{"Sc": -0.11}, {"Ag": -0.06, "In": -0.1}]}, "structure": {"cell": {"a": 3.423, "c": 17.44}, "sites": [["Sc", "1a", 0, 0, 0], ["Sc", "2g", 0, 0, 0.1956], ["Sc", "2g", 0, 0, 0.3901], ["Ag", "2h", 0.5, 0.5, 0.0967], ["Ag", "2h", 0.5, 0.5, 0.2939], ["In", "1d", 0.5, 0.5, 0.5]], "relaxed_in": "r²SCAN", "starting_structure": "a calculated one from the Alexandria database", "slab": {"atoms": 30, "thickness_A": 10.3, "surface_cell": {"a": 3.42, "b": 17.44, "gamma": 90.0}}}, "ground_state": {"method": "r²SCAN", "program": "dft", "energy_above_hull_meV_per_atom": 13, "magnetic_order": "none"}, "notes_on_the_results": {"notes": ["The cut breaks 26.8 Sc–Ag (2.94 to 2.97 Å), 8.4 Sc–Sc (3.42 Å), 6.7 Ag–Ag (3.42 Å), 6.7 Sc–In (3.09 Å) and 1.7 In–In (3.42 Å) bonds per nm², for the two new faces together.", "Another cut of this face gives 1.46 J/m², as the mean of its two sides."]}, "run_times": {"this_property": ["The learned potential PET-OMat, first guess at the structure, which DFT may not use (10 atoms): 8 s on 4 vCPUs (Intel Xeon).", "The learned potential PET-OMat, screening and relaxations of candidate slabs, 3 runs (at most 112 atoms): from 24 s (1 face) to 2.1 min (15 faces) on 16 vCPUs, summing to 3.0 min.", "r²SCAN relaxation in a fixed cell, 5 runs (cell with vacuum): from 10 s (10 atoms, 121 k-points, 4 steps) to 74 s (30 atoms, 33 k-points, 5 steps) on 16 vCPUs (Intel Xeon), summing to 3.5 min.", "r²SCAN single point, 6 runs: from 15 s (10 atoms, 1,024 k-points) to 2.2 min (50 atoms, 48 k-points, cell with vacuum) on 16 vCPUs (Intel Xeon), summing to 7.3 min.", "r²SCAN single point, 2 runs (10 atoms, 256 k-points, cell with vacuum): 31 to 80 s each on 4 vCPUs (Intel Xeon).", "Together these used 3.8 vCPU-hours.", "These runs were for 5 cuts of its faces together."]}}